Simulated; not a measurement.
{"formula": "FePd2Pt2", "space_group": "I4/mmm", "property": "electric field gradients and quadrupole couplings", "method": {"name": "r²SCAN", "program": "our DFT code", "known_error": "These runs use our DFT code's usual PAW data, as the ground state did."}, "notes": ["The gradients are for atoms at rest. Vzz is the tensor's principal value of largest size. A coupling is the size of eQVzz/h, for the isotope's tabulated quadrupole moment Q (Stone, IAEA, INDC(NDS)-0833, 2021).", "Spin–orbit coupling is left out, which can move the gradients at and beside Pt. In our tests it moved some heavy elements' by next to nothing, and Bi's in Bi₂Se₃ by over half.", "We haven't compared a gradient at Pt with measurement, so the known error doesn't cover it.", "The gradients are those of the magnetic state, whose order, uneven filling of the orbitals or slight distortion can give a site a gradient or an asymmetry that the structure's symmetry forbids. Where it makes a site's atoms differ, the largest is given. An NQR line leaves out the hyperfine field of that order, which would split it.", "The remaining notes are on the crystal's structure and ground state.", "r²SCAN puts the magnetic metals Cr, Fe and Co too low in energy beside many of their compounds, so one that has been made can seem unstable, most of all where that element is among its competing phases.", "r²SCAN can give a metal moments that are too large, or that the real one lacks, and can choose the wrong order."], "caution": "Some of these results are doubtful; see the notes after them.", "values": {"sites": {"Fe": {"Vzz_1e21_V_per_m2": 1.32, "asymmetry": 0.0}, "Pd": {"Vzz_1e21_V_per_m2": -2.31, "asymmetry": 0.0, "isotope": "105Pd", "quadrupole_coupling_size_MHz": 36.8, "highest_NQR_line_MHz": 11.1}, "Pt": {"Vzz_1e21_V_per_m2": 5.7, "asymmetry": 0.0, "Vzz_axis": "along c"}}}, "structure": {"cell": {"a": 2.738, "c": 19.484}, "sites": [["Fe", "2a", 0, 0, 0], ["Pd", "4e", 0, 0, 0.1981], ["Pt", "4e", 0, 0, 0.4073]], "relaxed_in": "r²SCAN", "starting_structure": "a calculated one from the Alexandria database"}, "ground_state": {"method": "r²SCAN", "program": "our DFT code", "energy_above_hull_meV_per_atom": 8, "magnetic_order": "antiferromagnetic", "kind_of_order_is_decided_in_this_method": false}, "notes_on_the_results": {"notes": ["By Löwdin's projections in our DFT code, Pt's d orbitals hold 9.03 electrons, and dxy + dx²−y² − (dxz + dyz)/2 − dz² is −0.05, with z along the axis of Vzz. These counts move charge from anions to cations, so they compare only between sites with like neighbours, and to about 0.03 electron. A positive imbalance makes Vzz more positive, but uneven p orbitals, which aren't counted, often outweigh it.", "The gradient at Pd and Pt is what is left of large parts that cancel. In our repeats of gradients over 0.3 × 10²¹ V/m² that passed our other checks, our DFT code's and VASP's sizes differed by over a quarter at 3 of 36 sites of Pd.", "At Fe and Pd, a coarser mesh of k-points may change the gradient by up to a quarter, or by 0.04 × 10²¹ V/m² where it is small.", "The remaining notes are on the crystal's structure and ground state.", "The magnetic order is undecided, since the lowest states are too close to rank with confidence."]}, "run_times": {"this_property": ["Our DFT code, r²SCAN single point with electric field gradients, 3 runs (10 atoms, 2,646 k-points, spin-polarised): 45 s to 2.0 min each on 16 vCPUs (Intel Xeon), summing to 4.1 min.", "Our DFT code, r²SCAN search for the lowest filling of the orbitals with electric field gradients (10 atoms, 2,646 k-points, spin-polarised): 3.8 min on 16 vCPUs (Intel Xeon).", "Our DFT code, r²SCAN single point with electric field gradients on a coarser k-mesh as a check, 3 runs (10 atoms, 1,296 k-points, spin-polarised): 2.2 to 5.1 min each on 4 vCPUs (Intel Xeon), summing to 9.9 min.", "Our DFT code, r²SCAN search for the lowest filling of the orbitals with electric field gradients on a coarser k-mesh as a check (10 atoms, 1,296 k-points, spin-polarised): 7.6 min on 4 vCPUs (Intel Xeon).", "Our DFT code, r²SCAN single point (10 atoms, 800 k-points, spin-polarised): 29 s on 16 vCPUs (AMD EPYC).", "Together these used 3.4 vCPU-hours."]}}